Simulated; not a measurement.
{"material": "amorphous Ga₀.₈Hf₀.₂O₁.₆ on monolayer WSe₂", "family": "amorphous insulators on monolayer channels", "design": {"channel": "WSe2", "host": "Ga", "guest": "Hf", "share": 0.2, "nitrogen": 0}, "what": "one periodic stack of amorphous Ga₀.₈Hf₀.₂O₁.₆ and monolayer WSe₂, with two interfaces", "formula": "Ga44Hf11W12H8O92Se24", "method": "A stack is periodic, with one perfect trigonal prismatic sheet of 12 formula units between the two faces of a film of the insulator. The film was melted and quenched alone by the learned potential PET-MAD, with every mass set to 25 u, and four hydrogens on each face, which extra anions balance (two H₂O in an oxide). Restraints kept it within 21 Å, the anions apart, and each hydrogen on an anion near its face. That potential, with D3's dispersion, laid the sheet on the film and set the stack's height. Then r²SCAN+rVV10 relaxed its atoms for up to about eight steps at Γ, and r²SCAN at one other k-point lined up the sheet and the film's middle by the potentials at their atoms. The insulator's edges are medians over 6 cells of the glass alone, which PET-MAD quenched and r²SCAN relaxed. They are from PBE0 with 1/ε∞ of exact exchange, in one snapshot of PET-MAD's zero-point and 300 K vibrations. The sheet is cut from the 2H crystal, as r²SCAN+rVV10 relaxes that. Its edges are the free sheet's in HSE06, each moved as spin–orbit coupling moves r²SCAN's. The code is our DFT code, but for the crystal, the spin–orbit shifts and the glass's ε∞, which are VASP's.", "check_against_measurements": {"summary": "This method failed its check, against 20 barriers for holes by photoemission on MoS₂ and WS₂ of one or more layers. A change of insulator was 1.31 eV off (root mean square), where 0.5 was allowed and predicting no change gives 1.28. The values were 1.0 eV off, and the worst, one each of TiO₂ and ZnO, 2.5 eV. Three changes of channel on silica were 0.95 eV off, against 0.57. Six conduction edges by internal photoemission were from 0.4 eV too low to 1.4 eV too high. These figures are from before hydrogen was tethered to the anions in the melt. The channel's gap, which the barrier for electrons subtracts, is unchecked, as are the density, the permittivity and the bonds.", "properties": {}}, "caveats": ["The barriers rest on the dipoles of the film's faces, which the potential and the assumed amount of hydrogen set, and the standard errors leave that out. The potential feels no long-range field, and nothing keeps a film unpolarised. So a stack's barriers are for the film's middle, between faces whose own can differ by 2 eV. An insulator that is grown on a sheet may meet it quite differently, and its screening of the sheet's gap isn't included.", "A stack has a gap if r²SCAN gives it over 0.3 eV at its one k-point. The others are averaged in, and the mean is unsound if they are the majority.", "By our own rule, a cell is partly crystallised if its cations' strongest Bragg peak is over half a perfect crystal's. Glassy ones have 0.15 to 0.4 of it, and some lie between.", "The hybrid's gaps of these glasses can miss those of real films by about 2 eV either way. Silica's is 9.9 eV against a measured 8.9 (Afanas'ev and Stesmans, 2000).", "The quick quench leaves defects in some films, such as molecules of water, or silicon with under four anions."], "this_stack": {"electron_barrier_ev": 0.401, "hole_barrier_ev": 2.91, "r2scan_gap_at_one_k_point_ev": 2.212}, "mean_of_all_stacks": {"electron_barrier_ev": -0.047, "hole_barrier_ev": 3.36, "percent_with_a_gap": 100.0}, "partly_crystallised": false, "strongest_bragg_peak_of_the_cations": 0.154, "closest_pair_across_without_hydrogen": {"atoms": "Se–O", "angstrom": 3.03}, "hydrogens_on_no_anion": 0, "oxygens_with_two_or_more_hydrogens": 0, "quench_ps": 14.4, "structure_from_learned_potential": {"lattice_angstrom": [[11.424, 0.0, 0.0], [-5.712, 9.894, 0.0], [0.0, 0.0, 25.193]], "sites_fractional": [["W", 0.1469, 0.6776, 0.0576], ["Se", 0.8148, 0.3453, 0.9917], ["Se", 0.8131, 0.3443, 0.1232], ["W", 0.3137, 0.0114, 0.0577], ["Se", 0.98, 0.6766, 0.9914], ["Se", 0.9802, 0.6776, 0.1236], ["W", 0.1477, 0.1783, 0.0585], ["Se", 0.8133, 0.8432, 0.9913], ["Se", 0.8132, 0.8445, 0.1221], ["W", 0.3145, 0.5133, 0.0589], ["Se", 0.9823, 0.1787, 0.9918], ["Se", 0.9796, 0.177, 0.1239], ["W", 0.4809, 0.8447, 0.0574], ["Se", 0.148, 0.5112, 0.9921], ["Se", 0.1461, 0.5114, 0.1243], ["W", 0.4814, 0.3457, 0.059], ["Se", 0.1474, 0.0114, 0.992], ["Se", 0.1467, 0.0107, 0.1238], ["W", 0.6457, 0.6775, 0.0578], ["Se", 0.3161, 0.3479, 0.9939], ["Se", 0.3139, 0.3453, 0.1249], ["W", 0.814, 0.0114, 0.0569], ["Se", 0.4799, 0.6775, 0.9917], ["Se", 0.4813, 0.6799, 0.1245], ["W", 0.6474, 0.1778, 0.0573], ["Se", 0.3137, 0.8447, 0.9915], ["Se", 0.3136, 0.8447, 0.123], ["W", 0.8134, 0.5112, 0.0577], ["Se", 0.4806, 0.1795, 0.9919], ["Se", 0.4808, 0.177, 0.1236], ["W", 0.9807, 0.8439, 0.0572], ["Se", 0.6463, 0.5116, 0.9927], ["Se", 0.6485, 0.5127, 0.1244], ["W", 0.9809, 0.3446, 0.058], ["Se", 0.6475, 0.0112, 0.9909], ["Se", 0.6482, 0.0116, 0.1231], ["Hf", 0.9365, 0.1696, 0.4908], ["O", 0.5876, 0.347, 0.5206], ["Ga", 0.7252, 0.2668, 0.267], ["O", 0.9578, 0.3497, 0.4586], ["Hf", 0.4968, 0.0988, 0.6428], ["Hf", 0.0558, 0.4953, 0.5152], ["Ga", 0.1356, 0.8907, 0.6437], ["O", 0.182, 0.3723, 0.6175], ["O", 0.233, 0.2073, 0.8864], ["Ga", 0.8403, 0.8317, 0.8255], ["O", 0.4691, 0.8362, 0.3381], ["Ga", 0.7415, 0.4804, 0.4885], ["O", 0.0172, 0.5864, 0.7693], ["O", 0.4155, 0.8285, 0.4533], ["Hf", 0.9748, 0.0025, 0.7053], ["Hf", 0.9827, 0.2148, 0.6189], ["Ga", 0.4991, 0.6685, 0.8248], ["O", 0.0282, 0.8158, 0.2953], ["Hf", 0.6401, 0.7088, 0.4927], ["O", 0.5677, 0.4415, 0.359], ["O", 0.8911, 0.3366, 0.2409], ["O", 0.2641, 0.3711, 0.3639], ["O", 0.4448, 0.6078, 0.3114], ["O", 0.6466, 0.2059, 0.707], ["O", 0.1, 0.0378, 0.3493], ["O", 0.2615, 0.5485, 0.512], ["Hf", 0.9196, 0.9039, 0.31], ["O", 0.4699, 0.0362, 0.5552], ["O", 0.8962, 0.9285, 0.2353], ["O", 0.3665, 0.7841, 0.7135], ["O", 0.3656, 0.2987, 0.2718], ["O", 0.5581, 0.8167, 0.5357], ["Ga", 0.6633, 0.9831, 0.5695], ["O", 0.006, 0.194, 0.3084], ["O", 0.5823, 0.9726, 0.6341], ["O", 0.4482, 0.462, 0.6425], ["O", 0.3577, 0.5351, 0.8587], ["Ga", 0.3209, 0.4211, 0.514], ["Ga", 0.1091, 0.3344, 0.7475], ["O", 0.55, 0.0887, 0.8086], ["O", 0.6633, 0.6938, 0.8504], ["O", 0.9605, 0.3039, 0.5531], ["Ga", 0.1941, 0.5326, 0.6332], ["O", 0.4174, 0.3073, 0.7228], ["O", 0.9088, 0.8612, 0.6463], ["Ga", 0.4852, 0.2746, 0.3109], ["O", 0.7452, 0.4732, 0.8907], ["O", 0.3869, 0.3497, 0.4583], ["Ga", 0.0669, 0.7131, 0.3367], ["Ga", 0.9721, 0.4552, 0.7189], ["O", 0.2693, 0.8567, 0.7936], ["O", 0.7159, 0.6318, 0.7035], ["O", 0.9662, 0.1401, 0.4119], ["O", 0.2681, 0.0657, 0.4989], ["O", 0.6318, 0.0694, 0.2581], ["O", 0.5525, 0.836, 0.7899], ["O", 0.7689, 0.7642, 0.5578], ["Hf", 0.2807, 0.2596, 0.6456], ["O", 0.3699, 0.0418, 0.2946], ["O", 0.4992, 0.3766, 0.8302], ["Ga", 0.5925, 0.9671, 0.45], ["Ga", 0.2766, 0.9421, 0.5499], ["O", 0.8467, 0.0456, 0.5728], ["Hf", 0.6023, 0.7742, 0.362], ["O", 0.7074, 0.5216, 0.606], ["O", 0.3664, 0.794, 0.2461], ["O", 0.1017, 0.2175, 0.6959], ["O", 0.5298, 0.1478, 0.4538], ["Ga", 0.6536, 0.2311, 0.3995], ["Ga", 0.8478, 0.5984, 0.7436], ["O", 0.2289, 0.774, 0.5187], ["Ga", 0.8493, 0.1327, 0.3583], ["O", 0.6303, 0.2504, 0.3301], ["O", 0.7571, 0.7296, 0.3446], ["O", 0.3267, 0.2964, 0.5619], ["O", 0.0884, 0.6005, 0.442], ["O", 0.3703, 0.1766, 0.3794], ["O", 0.6885, 0.2459, 0.5952], ["Hf", 0.5232, 0.2469, 0.7674], ["O", 0.0891, 0.8872, 0.5737], ["Ga", 0.9384, 0.9227, 0.5692], ["Ga", 0.3941, 0.1929, 0.4529], ["O", 0.1827, 0.0542, 0.6809], ["O", 0.989, 0.0145, 0.504], ["Ga", 0.1149, 0.202, 0.3665], ["Ga", 0.7435, 0.5765, 0.3785], ["O", 0.907, 0.3282, 0.3493], ["Ga", 0.6839, 0.5316, 0.8359], ["O", 0.0575, 0.5428, 0.5976], ["Ga", 0.945, 0.4573, 0.402], ["Ga", 0.3278, 0.4239, 0.2916], ["Ga", 0.3393, 0.3717, 0.8433], ["O", 0.0732, 0.9936, 0.7722], ["O", 0.1927, 0.8515, 0.3859], ["O", 0.9483, 0.9808, 0.8648], ["O", 0.8537, 0.6821, 0.8068], ["O", 0.7401, 0.6196, 0.453], ["O", 0.7022, 0.0907, 0.5048], ["O", 0.3433, 0.6835, 0.6062], ["Hf", 0.8387, 0.4398, 0.6089], ["Ga", 0.6056, 0.1903, 0.5266], ["O", 0.1474, 0.6131, 0.3272], ["Ga", 0.2488, 0.013, 0.3487], ["Ga", 0.37, 0.732, 0.5308], ["O", 0.9037, 0.5807, 0.3632], ["Ga", 0.184, 0.7169, 0.7442], ["O", 0.6082, 0.3235, 0.2428], ["O", 0.6769, 0.864, 0.4365], ["O", 0.5137, 0.6244, 0.4204], ["O", 0.814, 0.888, 0.757], ["Ga", 0.4466, 0.9182, 0.7706], ["O", 0.882, 0.5292, 0.6817], ["Ga", 0.1674, 0.138, 0.5282], ["O", 0.5078, 0.5451, 0.5323], ["Ga", 0.2355, 0.7749, 0.4418], ["O", 0.9287, 0.2954, 0.7595], ["O", 0.3206, 0.1198, 0.8067], ["Ga", 0.6429, 0.7695, 0.7338], ["O", 0.41, 0.0515, 0.7221], ["O", 0.8818, 0.507, 0.5306], ["O", 0.3072, 0.9311, 0.6245], ["O", 0.85, 0.0755, 0.6807], ["Ga", 0.3093, 0.6539, 0.2984], ["O", 0.5023, 0.5984, 0.7556], ["O", 0.2032, 0.4668, 0.2651], ["Ga", 0.5237, 0.4097, 0.5812], ["O", 0.6947, 0.4334, 0.7706], ["Ga", 0.5302, 0.4909, 0.7078], ["Ga", 0.0227, 0.3632, 0.2879], ["O", 0.691, 0.0936, 0.3962], ["O", 0.1751, 0.2838, 0.8028], ["Ga", 0.2283, 0.9825, 0.7488], ["O", 0.1602, 0.504, 0.7092], ["O", 0.9084, 0.3263, 0.6581], ["O", 0.7675, 0.9538, 0.3302], ["Ga", 0.1046, 0.101, 0.8317], ["O", 0.1075, 0.8087, 0.7085], ["Ga", 0.4326, 0.4489, 0.3978], ["O", 0.0942, 0.1204, 0.5999], ["O", 0.7611, 0.3988, 0.4276], ["O", 0.1426, 0.2728, 0.4958], ["Ga", 0.7937, 0.1874, 0.7087], ["O", 0.6118, 0.7614, 0.6614], ["Ga", 0.7357, 0.6956, 0.6308], ["Ga", 0.4676, 0.7935, 0.6542], ["O", 0.4477, 0.2358, 0.6246], ["Ga", 0.4628, 0.9529, 0.2902], ["H", 0.69, 0.0305, 0.2564], ["H", 0.9391, 0.8988, 0.2101], ["H", 0.3116, 0.7904, 0.2161], ["H", 0.5617, 0.2961, 0.2092], ["H", 0.6196, 0.0931, 0.8314], ["H", 0.3335, 0.0714, 0.8355], ["H", 0.1842, 0.2202, 0.9151], ["H", 0.6708, 0.3871, 0.9012]]}, "structure_after_r2scan": {"lattice_angstrom": [[11.424, 0.0, 0.0], [-5.712, 9.894, 0.0], [0.0, 0.0, 25.193]], "sites_fractional": [["W", 0.0835, 0.6596, 0.0664], ["Se", 0.7519, 0.3272, 0.0003], ["Se", 0.7514, 0.3271, 0.132], ["W", 0.2538, 0.995, 0.066], ["Se", 0.9182, 0.6602, 0.9993], ["Se", 0.9178, 0.6608, 0.1329], ["W", 0.0842, 0.1603, 0.0663], ["Se", 0.7513, 0.8263, 0.9991], ["Se", 0.7495, 0.8257, 0.1312], ["W", 0.2514, 0.4951, 0.0666], ["Se", 0.9192, 0.1611, 0.9996], ["Se", 0.918, 0.1599, 0.1329], ["W", 0.4179, 0.8261, 0.0661], ["Se", 0.0846, 0.494, 1.0], ["Se", 0.0846, 0.4937, 0.1331], ["W", 0.4184, 0.3264, 0.0664], ["Se", 0.0857, 0.9937, 0.9998], ["Se", 0.0866, 0.994, 0.1312], ["W", 0.5834, 0.6593, 0.0656], ["Se", 0.2517, 0.3284, 0.0011], ["Se", 0.2517, 0.3272, 0.1327], ["W", 0.7522, 0.9941, 0.0655], ["Se", 0.4173, 0.6602, 0.9995], ["Se", 0.4183, 0.6602, 0.1328], ["W", 0.5841, 0.1605, 0.0661], ["Se", 0.2508, 0.8265, 0.0001], ["Se", 0.2513, 0.827, 0.1324], ["W", 0.7522, 0.4949, 0.066], ["Se", 0.4189, 0.1611, 0.9994], ["Se", 0.4188, 0.161, 0.1331], ["W", 0.9178, 0.8261, 0.0657], ["Se", 0.5843, 0.4927, 0.9997], ["Se", 0.5846, 0.4934, 0.1325], ["W", 0.9188, 0.3269, 0.0665], ["Se", 0.5843, 0.9936, 0.9998], ["Se", 0.5853, 0.9936, 0.1319], ["Hf", 0.9388, 0.1691, 0.4799], ["O", 0.5981, 0.3444, 0.5184], ["Ga", 0.7701, 0.2913, 0.2795], ["O", 0.9675, 0.3535, 0.4535], ["Hf", 0.5021, 0.0968, 0.6403], ["Hf", 0.0672, 0.493, 0.5127], ["Ga", 0.1389, 0.8901, 0.6418], ["O", 0.1897, 0.3694, 0.6115], ["O", 0.2481, 0.2102, 0.8838], ["Ga", 0.8517, 0.8334, 0.8231], ["O", 0.5321, 0.8927, 0.3526], ["Ga", 0.7513, 0.4811, 0.4885], ["O", 0.0297, 0.5876, 0.7665], ["O", 0.4289, 0.826, 0.4559], ["Hf", 0.9853, 0.004, 0.7034], ["Hf", 0.9897, 0.2129, 0.6137], ["Ga", 0.5084, 0.6698, 0.8212], ["O", 0.0792, 0.8388, 0.299], ["Hf", 0.6516, 0.7071, 0.492], ["O", 0.5829, 0.4326, 0.3591], ["O", 0.925, 0.3806, 0.2409], ["O", 0.2961, 0.3935, 0.3566], ["O", 0.4762, 0.6393, 0.3073], ["O", 0.6574, 0.2082, 0.7036], ["O", 0.1093, 0.0519, 0.3382], ["O", 0.2731, 0.5481, 0.51], ["Hf", 0.9325, 0.8951, 0.3086], ["O", 0.4696, 0.0369, 0.5535], ["O", 0.9033, 0.9111, 0.235], ["O", 0.3724, 0.7841, 0.712], ["O", 0.3923, 0.3113, 0.2684], ["O", 0.5676, 0.8073, 0.5374], ["Ga", 0.6717, 0.9753, 0.5694], ["O", 0.0388, 0.2449, 0.3057], ["O", 0.5862, 0.9697, 0.6325], ["O", 0.4539, 0.4618, 0.6386], ["O", 0.3703, 0.537, 0.8565], ["Ga", 0.3279, 0.4164, 0.5107], ["Ga", 0.1196, 0.3334, 0.7445], ["O", 0.5632, 0.0919, 0.8053], ["O", 0.6739, 0.6974, 0.8452], ["O", 0.9632, 0.297, 0.547], ["Ga", 0.2039, 0.5286, 0.6305], ["O", 0.4324, 0.3104, 0.7196], ["O", 0.9211, 0.8594, 0.6452], ["Ga", 0.4869, 0.2552, 0.3103], ["O", 0.7505, 0.4929, 0.8961], ["O", 0.3914, 0.3406, 0.4543], ["Ga", 0.0902, 0.7082, 0.3351], ["Ga", 0.9853, 0.4566, 0.716], ["O", 0.2808, 0.8635, 0.7918], ["O", 0.7239, 0.6271, 0.7016], ["O", 0.0048, 0.1646, 0.4051], ["O", 0.2711, 0.0609, 0.4942], ["O", 0.6831, 0.0972, 0.2646], ["O", 0.5624, 0.8387, 0.7863], ["O", 0.7803, 0.7605, 0.5564], ["Hf", 0.2879, 0.2576, 0.6413], ["O", 0.3848, 0.0522, 0.289], ["O", 0.5131, 0.3825, 0.8263], ["Ga", 0.604, 0.9654, 0.4462], ["Ga", 0.2784, 0.939, 0.5479], ["O", 0.8524, 0.0358, 0.5746], ["Hf", 0.6278, 0.7862, 0.3621], ["O", 0.7161, 0.5192, 0.6032], ["O", 0.4058, 0.833, 0.2555], ["O", 0.1125, 0.2198, 0.6918], ["O", 0.5422, 0.1456, 0.4497], ["Ga", 0.6831, 0.2306, 0.4008], ["Ga", 0.8579, 0.5964, 0.7421], ["O", 0.2363, 0.7709, 0.5173], ["Ga", 0.8779, 0.148, 0.3536], ["O", 0.6092, 0.1929, 0.3352], ["O", 0.7741, 0.7263, 0.3437], ["O", 0.3343, 0.2917, 0.558], ["O", 0.1033, 0.6008, 0.4381], ["O", 0.3586, 0.1628, 0.3746], ["O", 0.6959, 0.243, 0.5929], ["Hf", 0.538, 0.2522, 0.7654], ["O", 0.0941, 0.8843, 0.5709], ["Ga", 0.9464, 0.9246, 0.5664], ["Ga", 0.3977, 0.1812, 0.4461], ["O", 0.1928, 0.0564, 0.678], ["O", 0.991, 0.0146, 0.4997], ["Ga", 0.1469, 0.2228, 0.3571], ["Ga", 0.756, 0.5711, 0.3782], ["O", 0.8736, 0.3181, 0.3472], ["Ga", 0.6975, 0.5359, 0.8351], ["O", 0.0668, 0.5371, 0.5945], ["Ga", 0.9515, 0.4592, 0.4003], ["Ga", 0.3712, 0.448, 0.2866], ["Ga", 0.3519, 0.3738, 0.8411], ["O", 0.0872, 0.004, 0.7708], ["O", 0.2182, 0.8473, 0.3814], ["O", 0.9549, 0.9833, 0.8622], ["O", 0.8683, 0.6853, 0.8047], ["O", 0.7559, 0.6221, 0.4521], ["O", 0.7021, 0.0812, 0.5069], ["O", 0.3513, 0.6823, 0.6049], ["Hf", 0.8469, 0.4362, 0.6065], ["Ga", 0.6106, 0.1849, 0.5245], ["O", 0.1587, 0.5991, 0.3138], ["Ga", 0.2419, 0.9985, 0.3374], ["Ga", 0.3807, 0.7311, 0.53], ["O", 0.9219, 0.5847, 0.3595], ["Ga", 0.193, 0.7242, 0.743], ["O", 0.6429, 0.34, 0.2594], ["O", 0.6949, 0.866, 0.4386], ["O", 0.5325, 0.6272, 0.4172], ["O", 0.8254, 0.8882, 0.7543], ["Ga", 0.4571, 0.9225, 0.7678], ["O", 0.8927, 0.5279, 0.6791], ["Ga", 0.1716, 0.137, 0.5225], ["O", 0.516, 0.5384, 0.5278], ["Ga", 0.2509, 0.7757, 0.4412], ["O", 0.9397, 0.2966, 0.7558], ["O", 0.3381, 0.1269, 0.8036], ["Ga", 0.6529, 0.7731, 0.732], ["O", 0.4202, 0.0531, 0.7194], ["O", 0.894, 0.5062, 0.5282], ["O", 0.3105, 0.929, 0.6229], ["O", 0.8602, 0.0754, 0.6794], ["Ga", 0.3329, 0.6623, 0.2848], ["O", 0.5092, 0.6013, 0.7515], ["O", 0.251, 0.489, 0.2514], ["Ga", 0.5318, 0.4066, 0.5784], ["O", 0.7143, 0.433, 0.7719], ["Ga", 0.5362, 0.4932, 0.7041], ["Ga", 0.0702, 0.4085, 0.2781], ["O", 0.749, 0.1138, 0.4101], ["O", 0.1861, 0.2869, 0.8008], ["Ga", 0.2401, 0.9894, 0.7473], ["O", 0.1706, 0.4998, 0.7057], ["O", 0.9179, 0.3242, 0.6541], ["O", 0.8063, 0.9659, 0.3331], ["Ga", 0.1118, 0.1067, 0.8315], ["O", 0.1147, 0.8136, 0.708], ["Ga", 0.4523, 0.4502, 0.3968], ["O", 0.1024, 0.1177, 0.5956], ["O", 0.77, 0.4057, 0.4251], ["O", 0.1476, 0.2743, 0.493], ["Ga", 0.8037, 0.1886, 0.7054], ["O", 0.6224, 0.7625, 0.6595], ["Ga", 0.7485, 0.6947, 0.6297], ["Ga", 0.4746, 0.7906, 0.6535], ["O", 0.458, 0.2374, 0.6222], ["Ga", 0.5131, 0.0007, 0.3026], ["H", 0.712, 0.0575, 0.2373], ["H", 0.9684, 0.9251, 0.2076], ["H", 0.3519, 0.8453, 0.2286], ["H", 0.6245, 0.3548, 0.2235], ["H", 0.634, 0.0987, 0.8281], ["H", 0.349, 0.0798, 0.8334], ["H", 0.2127, 0.2231, 0.9169], ["H", 0.6816, 0.4034, 0.9064]]}, "definitions": "The barrier for holes is the channel's valence edge less the insulator's, and that for electrons is the insulator's conduction edge less the channel's. By our own rule, the glass's valence edge passes over one filled level for every 20 anions, which in oxides usually puts it 0.2 to 0.7 eV under the highest, and with nitrogen can put it further. Its conduction edge passes over up to as many empty levels that are spread over fewer than ten atoms.", "run_times": ["r²SCAN and HSE06 on the channel in our DFT code, 2 runs (3 to 12 atoms): 24 to 45 s each on 16 vCPUs (AMD EPYC, Intel Xeon).", "melt, quench and vibrations of the glass with PET-MAD, 6 runs (117 atoms): 2,492 to 3,789 s each on 4 vCPUs (AMD EPYC).", "r²SCAN relaxation of the glass in our DFT code, 6 runs (117 atoms): 137 to 521 s each on 16 vCPUs (AMD EPYC, Intel Xeon).", "levels of the glass in our DFT code, once with HSE06 and twice with dielectric-dependent PBE0, 6 runs (117 atoms): 489 to 868 s each on 16 vCPUs (AMD EPYC).", "melt and quench of the film with PET-MAD, 16 runs (155 atoms): 986 to 3,348 s each on 4 vCPUs (AMD EPYC, Intel Xeon).", "relaxation of the sheet on the film with PET-MAD and D3, 16 runs (191 atoms): 462 to 905 s each on 4 vCPUs (AMD EPYC, Intel Xeon).", "r²SCAN+rVV10 relaxation of the stack in our DFT code, 16 runs (191 atoms): 114 to 314 s each on 16 vCPUs (AMD EPYC, Intel Xeon)."]}